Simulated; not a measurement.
{"conductor": "Nb (bcc)", "boundary": "Σ3 (110)/(114)[1-10] asymmetric tilt boundary", "disorientation_deg": 60.0, "series": ["The resistance of grain boundaries in Nb (bcc): the misorientation of the (111) twin, on other planes through [1-10]", "The resistance of the Σ3 (110)/(114)[1-10] asymmetric tilt boundary in cubic conductors"], "method": "Landauer transmission at zero bias between two semi-infinite perfect crystals, from plane-wave PAW DFT in our DFT code, in r²SCAN, PBEsol and LAK (the meta-GGA of Lebeda, Aschebrock and Kümmel), all on one structure. The junction's potential comes from a slab of 64 atoms, with about 15 Å or more of each crystal, k-points that span 38 Å or more, a Gaussian smearing of 0.1 eV and no search for lower electronic states. Each crystal's potential comes from a bulk run of its own. The plane waves fade out smoothly around 330 eV in r²SCAN, 300 eV in PBEsol and 570 eV in LAK. The conductance per area, G, is averaged over the electrons' energies at 300 K, with the atoms at rest, and is summed over 377 inequivalent k-points in r²SCAN, which the program refined. With G₁ and G₂ the perfect crystals' ballistic conductances, the specific resistance is 1/G − (1/G₁ + 1/G₂)/2, a formula that takes the arriving electrons' directions to be randomised. 1 fΩ m² is 10⁻¹⁵ Ω m². In r²SCAN, PBEsol and LAK we left out the program's second self-consistent run, at 300 K and on refined k-points.", "structure_found_by": "The clean boundary is flat, ordered and at 0 K. 1,848 trials on interatomic potentials, ranked by the learned potential PET-MAD, proposed its forms. r²SCAN relaxed the best in a periodic bicrystal, whose boundaries are about 15 Å apart, and this is the lowest that ended soundly, or the simplest that ties with it. It was then set between two perfect crystals at r²SCAN's lattice, which were held at the offset of that bicrystal's grains, and r²SCAN relaxed the 21 Å between them again, in a slab with about 7 Å or more of each.", "tests": "On 15 ordered grain boundaries in 11 conductors, 25 Å of each crystal in the slab changed the resistance by at most 0.5%. Relaxing a region about 10 Å thicker around each of those boundaries changed its resistance by at most 2%. As a second code, SIESTA with TBtrans repeated 200 of our smaller ordered boundaries in PBEsol, on the same structures and by the same formula. Of those, 95 had a guest, and 183 were drawn at random. It gave no result on 2 more. Our DFT code's whole resistance differed from SIESTA's by a median 1.3%, and by at most 20%.", "lab_check": "This method missed its lab check. As a share of what measured polycrystals show for each boundary crossed, which is itself uncertain by up to twofold, the median resistance of clean coincidence boundaries was about 90% in Al, 20% in Cu and 20% in Ni. Against less certain measurements it was about 50% in Au and 80% in Mo. Aluminium's coherent twin resisted 9 times as much as in its one measurement, in each of two programs. Earlier studies by this method missed too, as real boundaries in bulk metals resisted more than the calculated ones.", "results": {"r²SCAN": {"specific_resistance_fOhm_m2": 0.559, "conductance_per_fOhm_m2": 0.92, "perfect_crystal's_ballistic_conductance_per_fOhm_m2": {"lower grain": 1.87, "upper grain": 1.92}, "percent_of_channels_reflected": {"lower grain": 50.7, "upper grain": 52.2}, "percent_that_must_reflect_for_want_of_a_channel_at_the_same_wavevector_of_this_cell": {"lower grain": 15.0, "upper grain": 17.0}, "program's_estimate_of_the_k_sum's_error_in_the_conductance_percent": 0.5}, "PBEsol": {"specific_resistance_fOhm_m2": 0.548, "conductance_per_fOhm_m2": 0.9333, "perfect_crystal's_ballistic_conductance_per_fOhm_m2": {"lower grain": 1.89, "upper grain": 1.94}, "percent_of_channels_reflected": {"lower grain": 50.6, "upper grain": 51.8}, "percent_that_must_reflect_for_want_of_a_channel_at_the_same_wavevector_of_this_cell": {"lower grain": 14.0, "upper grain": 17.0}, "program's_estimate_of_the_k_sum's_error_in_the_conductance_percent": 0.5}, "LAK": {"specific_resistance_fOhm_m2": 0.574, "conductance_per_fOhm_m2": 0.9016, "perfect_crystal's_ballistic_conductance_per_fOhm_m2": {"lower grain": 1.83, "upper grain": 1.9}, "percent_of_channels_reflected": {"lower grain": 50.8, "upper grain": 52.6}, "percent_that_must_reflect_for_want_of_a_channel_at_the_same_wavevector_of_this_cell": {"lower grain": 15.0, "upper grain": 18.0}, "program's_estimate_of_the_k_sum's_error_in_the_conductance_percent": 0.6}}, "range_across_methods_as_percent_of_their_mean": 4.5, "resistivity_that_one_such_boundary_across_a_line_every_10_nm_would_add_uOhm_cm": {"r²SCAN": 5.59, "PBEsol": 5.48, "LAK": 5.74}, "copper_calculated_likewise": {"boundary": "Σ5 (210)[001] symmetric tilt boundary", "specific_resistance_fOhm_m2": {"r²SCAN": 0.142, "PBEsol": 0.14, "LAK": 0.146}, "this_boundary's_over_that": {"r²SCAN": 3.9, "PBEsol": 3.9, "LAK": 3.9}}, "the_boundary": {"about": "In r²SCAN, for the clean boundary in the periodic bicrystal. A bond joins atoms within 3.99 Å. An atom is disturbed if its neighbours lie, as a root mean square, over a tenth of the shortest bond from their places in either grain.", "lattice_constants_A": [3.303, 3.303, 3.303], "energy_J_m2": 1.051, "excess_volume_A3_per_A2": 0.12, "repeat's_area_A2": 23.1, "the_boundary's_plane_is": "no mirror or glide plane", "disturbed_atoms_per_nm2": 21.6, "net_bonds_missing_per_nm2": 0.0, "shortest_distances_A": {"bicrystal": {"Nb–Nb": 2.46}, "bulk": {"Nb–Nb": 2.86}}}, "its_electrons": {"method": "r²SCAN", "percent_reflected_at_0.15_eV_below_the_Fermi_level_at_it_and_0.15_eV_above": [52, 51, 51], "least_and_most_Bader_charge_e": {"between_the_crystals": {"Nb": [-0.25, 0.13]}, "in_the_lower_crystal": {"Nb": -0.01}}}, "structure": {"repeat_in_the_plane_A": [[4.6718, 0.0, 0.0], [2.3359, 4.9551, 0.0]], "lower_crystal": {"fills_the_heights_below_A": 6.47, "vectors_A": [[-2.3359, -1.6517, 0.0], [2.3359, -1.6517, 0.0], [0.0, 1.6517, 2.3359]], "atoms_A": [["Nb", 3.504, 4.955, 7.638]]}, "atoms_between_A": [["Nb", 1.168, 0.009, 7.644], ["Nb", 5.84, 3.301, 7.649], ["Nb", 3.504, 1.662, 7.62], ["Nb", 3.504, 0.042, 9.95], ["Nb", 1.168, 1.67, 9.987], ["Nb", 3.504, 3.327, 9.965], ["Nb", 5.84, 3.45, 12.269], ["Nb", 1.168, 0.044, 12.309], ["Nb", 3.504, 1.712, 12.332], ["Nb", 1.168, 1.956, 14.369], ["Nb", 3.504, 0.203, 14.718], ["Nb", 3.504, 3.404, 14.944], ["Nb", 1.168, 0.876, 16.576], ["Nb", 5.84, 3.771, 17.051], ["Nb", 3.504, 1.603, 17.842], ["Nb", 3.504, 4.322, 18.69], ["Nb", 1.168, 2.163, 19.398], ["Nb", 5.84, 4.932, 20.199], ["Nb", 3.504, 2.721, 20.991], ["Nb", 1.168, 0.56, 21.771], ["Nb", 5.84, 3.319, 22.517], ["Nb", 3.504, 1.103, 23.332], ["Nb", 3.504, 3.864, 24.088], ["Nb", 1.168, 1.672, 24.867], ["Nb", 5.84, 4.421, 25.665], ["Nb", 3.504, 2.214, 26.442], ["Nb", 1.168, 0.016, 27.204]], "upper_crystal": {"fills_the_heights_above_A": 27.609, "vectors_A": [[4.6718, 0.0, 0.0], [2.3359, 4.9551, 0.0], [-2.3359, -2.2023, 0.7786]], "atoms_A": [["Nb", 3.504, 3.863, 24.105]]}}, "run_times": ["r²SCAN relaxation between two leads, in our DFT code (45 atoms): 123 s on 16 vCPUs (Intel Xeon 6975P-C).", "r²SCAN transmission in our DFT code (64 atoms): 343 s on 16 vCPUs (AMD EPYC).", "PBEsol transmission in our DFT code (64 atoms): 631 s on 16 vCPUs (AMD EPYC 9755).", "LAK transmission in our DFT code (64 atoms): 997 s on 16 vCPUs (AMD EPYC 9755)."]}